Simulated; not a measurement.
{"formula": "Sc2IrPt", "space_group": "P4/mmm", "property": "relaxed structure and formation energy", "method": {"name": "r²SCAN", "program": "our DFT code", "known_error": "On alloys and other crystals with few anions or none in our tests, it missed measured formation enthalpies by 0.05 eV per atom and volumes by 1.5% on average. Its competing phases and elements may have used any of our builds. Put on one zero, their energies agreed within 0.13 meV per atom in nine of ten, but about one magnetic run in fifty ended in another state."}, "notes": ["A learned potential took the relaxation's first steps, and DFT finished it. No distortion of lower symmetry was looked for, except any that an order of spins or orbitals brings, so the crystal may be unstable against one.", "The values with spin–orbit coupling rest on a further run, with no atom moved. All the others leave it out. In our tests on six compounds, our DFT code and VASP differed by 0.01 eV per atom on average in the coupling's effect on the formation energy.", "The hull is built from a list of measured and predicted phases of these elements, in the same method. Most of those were relaxed by a learned potential and then loosely by DFT, which in a few left the potential's cell as it was.", "In our tests the cohesive energies of 22 transition metals missed by 0.4 eV per atom on average, and a compound carries its elements' errors in proportion.", "The states at the Fermi level are averaged over about 0.1 eV.", "The formation energy is relative to hcp Sc (ferromagnetic in r²SCAN, unlike the real metal; the moments lower that metal by about 40 meV per Sc atom), fcc Ir and fcc Pt."], "structure": {"cell": {"a": 4.635, "c": 3.192}, "sites": [["Sc", "2e", 0, 0.5, 0.5], ["Ir", "1a", 0, 0, 0], ["Pt", "1c", 0.5, 0.5, 0]], "relaxed_in": "r²SCAN", "before_relaxation": {"source": "a calculated one from the Alexandria database", "space_group": "Cmmm", "cell": {"a": 6.56, "b": 6.658, "c": 3.188}, "sites": [["Sc", "4e", 0.25, 0.25, 0], ["Ir", "2c", 0.5, 0, 0.5], ["Pt", "2d", 0, 0, 0.5]]}}, "values": {"formation_energy_eV_per_atom": -1.196, "energy_above_hull_meV_per_atom": 25, "cohesive_energy_eV_per_atom": 6.41, "band_gap_eV": 0.0, "states_at_fermi_level_per_eV_per_atom": 0.41, "unenhanced_sommerfeld_coefficient_mJ_per_K2_per_mol_of_atoms": 0.97, "density_g_per_cm3": 11.56, "volume_Å3_per_atom": 17.14, "magnetic_order": "none", "formation_energy_with_spin_orbit_eV_per_atom": -1.172, "band_gap_with_spin_orbit_eV": 0.0, "states_at_fermi_level_with_spin_orbit_per_eV_per_atom": 0.43, "dimensions_of_bonding": 3, "is_polar": false, "nearest_neighbours_Å": {"Sc–Ir": 2.81, "Sc–Pt": 2.81}, "neighbours": {"Sc": "4 Ir at 2.81 Å, 4 Pt at 2.81 Å and 6 Sc (2 at 3.19 and 4 at 3.28 Å)", "Ir": "8 Sc at 2.81 Å, 2 Ir at 3.19 Å and 4 Pt at 3.28 Å", "Pt": "8 Sc at 2.81 Å, 2 Pt at 3.19 Å and 4 Ir at 3.28 Å"}, "lowest_mixture_of_other_formulas": [{"formula": "ScIr", "space_group": "Pm-3m", "share_of_atoms": 0.5, "formation_energy_eV_per_atom": -1.122, "structure_is_from": "the Materials Project"}, {"formula": "ScPt", "space_group": "Cmcm", "share_of_atoms": 0.5, "formation_energy_eV_per_atom": -1.32, "structure_is_from": "OQMD"}], "energy_above_that_mixture_meV_per_atom": 25}, "notes_on_the_results": {"notes": ["The crystal's relaxation began in space group Cmmm with 4 atoms in the primitive cell, and ended within 0.03 Å of the higher symmetry of space group P4/mmm.", "Another structure of this formula, one from Alexandria in space group P4/mmm too but with its atoms arranged differently, lies 11 meV per atom below the crystal. That structure has a formation energy of −1.207 eV per atom and 17.1 Å³ per atom, and is listed with 4 atoms in its primitive cell. On its own mesh of k-points, that structure's gap is zero in r²SCAN.", "The ScPt in the mixture lies 15 meV per atom below a measured form, which is in space group Pm-3m (COD 1523662).", "No lower state came from starting with parallel or opposed spins."]}, "run_times": {"relaxation_and_ground_state": ["The learned potential PET-MAD, first guess at the structure, which DFT may not use (4 atoms): 14 s on 4 vCPUs (AMD EPYC).", "Our DFT code, r²SCAN single point, 9 runs: from 4 s (4 atoms, 512 k-points, light settings) to 39 s (8 atoms, 256 k-points, spin-polarised, light settings) on 4 vCPUs, summing to 3.0 min.", "Our DFT code, r²SCAN relaxation (4 atoms, 512 k-points, 11 steps): 43 s on 4 vCPUs (Intel Xeon).", "Our DFT code, r²SCAN relaxation (4 atoms, 2,940 k-points, 6 steps): 21 s on 16 vCPUs (Intel Xeon).", "Our DFT code, r²SCAN single point with band energies (4 atoms, 648 k-points, bands at 282 k-points): 11 s on 4 vCPUs (Intel Xeon).", "Our DFT code, r²SCAN single point with density of states (4 atoms, 2,000 k-points): 23 s on 4 vCPUs (Intel Xeon).", "Our DFT code, r²SCAN+SOC single point with density of states (4 atoms, 2,000 k-points): 19 s on 16 vCPUs (Intel Xeon).", "Together these used 29 vCPU-minutes."]}}